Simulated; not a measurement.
{"formula": "Ta4W3Ir", "space_group": "Pmmm", "property": "Mössbauer parameters", "of": {"nucleus": "193Ir"}, "method": {"name": "r²SCAN", "program": "dft", "known_error": "These runs use's own PAW data, which differ from the ground state's."}, "notes": ["Spin–orbit coupling is left out, which can move the gradients at and beside Ta, W and Ir. In our tests it moved some heavy elements' by next to nothing, and Bi's in Bi₂Se₃ by over half."], "structure": {"cell": {"a": 3.239, "b": 4.54, "c": 9.04}, "sites": [["Ta", "1a", 0, 0, 0], ["Ta", "1c", 0, 0, 0.5], ["Ta", "2r", 0, 0.5, 0.25], ["W", "1f", 0.5, 0.5, 0], ["W", "2s", 0.5, 0, 0.2543], ["Ir", "1h", 0.5, 0.5, 0.5]], "relaxed_in": "r²SCAN", "starting_structure": "a calculated one from the Alexandria database"}, "values": {"sites": {"Ir": {"isomer_shift_mm_per_s": 1.3, "quadrupole_splitting_mm_per_s": 3.71, "Vzz_1e21_V_per_m2": 24.0, "asymmetry": 0.11, "Vzz_axis": "along a"}}}, "ground_state": {"method": "r²SCAN", "program": "dft", "energy_above_hull_meV_per_atom": 49, "magnetic_order": "none"}, "notes_on_the_results": {"notes": ["The parameters are for atoms at rest. Velocities are for the γ ray of 73 keV. The splitting has the sign of eQVzz, for the ground level's tabulated quadrupole moment Q of +751 mb (Stone, IAEA, INDC(NDS)-0833, 2021).", "By Löwdin's projections in the DFT code, Ir's d orbitals hold 7.86 electrons, and dxy + dx²−y² − (dxz + dyz)/2 − dz² is −0.07, with z along the axis of Vzz. These counts move charge from anions to cations, so they compare only between sites with like neighbours, and to about 0.03 electron. A positive imbalance makes Vzz more positive, but uneven p orbitals, which aren't counted, often outweigh it.", "The isomer shift is against Ir metal, from the density at the nucleus by a straight line that is fitted to the measured shifts of 7 sites. So few sites make the known error itself unsure, and five of them are complex ions, which we calculated in salts of our own choice."]}, "run_times": {"this_property": ["r²SCAN single point with electric field gradients (8 atoms, 2,964 k-points): 3.3 min on 4 vCPUs (Intel Xeon).", "r²SCAN single point with electric field gradients on a coarser k-mesh as a check (8 atoms, 1,400 k-points): 87 s on 4 vCPUs (Intel Xeon).", "r²SCAN single point (8 atoms, 640 k-points): 26 s on 4 vCPUs (AMD EPYC).", "Together these used 21 vCPU-minutes."]}}